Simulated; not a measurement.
{"formula": "MnCo2InC", "space_group": "P4/mmm", "property": "altermagnetism and spin splitting", "method": {"name": "r²SCAN", "program": "dft", "known_error": "Its classing of a given order agreed with a second analysis for all 137 antiferromagnets in our tests, so it is as sure as the calculated order and structure."}, "notes": ["The remaining notes are on the crystal's structure and ground state.", "r²SCAN puts the magnetic metals Cr, Fe and Co too low in energy beside many of their compounds, so one that has been made can seem unstable, most of all where that element is among its competing phases.", "r²SCAN can give a metal moments that are too large, or that the real one lacks, and can choose the wrong order."], "caution": "The crystal's structure or ground state is in some doubt; see the notes after the results.", "structure": {"cell": {"a": 3.916, "c": 3.938}, "sites": [["Mn", "1a", 0, 0, 0], ["Co", "2e", 0, 0.5, 0.5], ["In", "1c", 0.5, 0.5, 0], ["C", "1b", 0, 0, 0.5]], "relaxed_in": "r²SCAN", "starting_structure": "a calculated one from the Alexandria database"}, "values": {"is_altermagnet": false, "largest_spin_moment_within_a_sphere_μB": 2.64}, "ground_state": {"method": "r²SCAN", "program": "dft", "energy_above_hull_meV_per_atom": 140, "magnetic_order": "antiferromagnetic"}, "notes_on_the_results": {"notes": ["In the calculated order, spins are opposed in half of the Co–Co pairs at 2.77 Å and in half of the Co–Mn pairs at 2.78 Å. The real crystal's pattern can be another.", "It isn't an altermagnet, since a translation takes one spin's atoms to the other's, which makes the two spins' bands the same at every k-point. None of the orders that were searched is one.", "The remaining notes are on the crystal's structure and ground state.", "In its magnetic order, a distortion strains the crystal by up to 1.9%, which is averaged out in the structure that is given."]}}